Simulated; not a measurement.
{"formula": "HgVBr3", "space_group": "P-1", "property": "Bader charges", "method": {"name": "r²SCAN+U+rVV10 (U = 1 eV on V), with Bader's analysis of the density", "program": "our DFT code", "known_error": "In our tests on over 100 crystals, our DFT code's and VASP's mean charges of an element differed by 0.01 e in the median, and by about 0.3 e at most, in perchlorates, where our DFT code's match a calculation with all the electrons."}, "notes": ["A Bader charge is not an oxidation state: in a salt it's usually smaller, and in an alloy it also counts how the atoms share the space.", "Our own script averages the atoms' charges, and gives any maximum of the density on a bond between two like atoms of a non-metal or metalloid to those atoms.", "Electrons between the atoms, as in an electride, count as an atom's unless the density has a maximum there.", "The values leave out spin–orbit coupling.", "The remaining notes are on the crystal's structure and ground state.", "r²SCAN+U+rVV10 can choose the wrong magnetic order, or give one to a crystal that really has none.", "With a U, an order of the d orbitals can distort a crystal far more than it really does."], "caution": "The crystal's structure or ground state is in some doubt; see the notes after the results.", "values": {"mean_charges_e": {"Hg": 0.05, "V": 1.6, "Br": -0.55}, "mean_basin_volumes_Å3": {"Hg": 41.6, "V": 10.2, "Br": 32.7}}, "structure": {"cell": {"a": 6.337, "b": 6.349, "c": 9.579, "alpha": 89.29, "beta": 71.5, "gamma": 61.11}, "sites": [["Hg", "2i", 0.1752, 0.1516, 0.4918], ["V", "2i", 0.1699, 0.6705, 0.0005], ["Br", "2i", 0.0423, 0.4013, 0.1655], ["Br", "2i", 0.2546, 0.9487, 0.8359], ["Br", "2i", 0.3948, 0.696, 0.1657]], "relaxed_in": "r²SCAN+U+rVV10 (U = 1 eV on V)", "starting_structure": "a calculated one from the Alexandria database"}, "ground_state": {"method": "r²SCAN+U+rVV10", "program": "our DFT code", "energy_above_hull_meV_per_atom": 169, "magnetic_order": "ferromagnetic", "kind_of_order_is_decided_in_this_method": false}, "notes_on_the_results": {"notes": ["The basins leave out 5% of the cell, where the density is under 0.001 electrons per bohr³.", "The remaining notes are on the crystal's structure and ground state.", "The crystal's relaxation began in space group R-3 with 10 atoms in the primitive cell, and didn't keep that symmetry.", "The magnetic order is undecided, since the lowest states are too close to rank with confidence.", "The crystal comes out as a metal with its U, which suits insulators: a U favours moments, and an order of charges or orbitals that would open a gap can be missed."]}, "run_times": {"this_property": ["Our DFT code, r²SCAN+U+rVV10 single point with Bader charges (10 atoms, 360 k-points, spin-polarised): 54 s on 16 vCPUs (AMD EPYC)."]}}